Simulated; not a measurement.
{"formula": "NiP", "space_group": "Cmc2_1", "property": "electric field gradients and quadrupole couplings", "method": {"name": "r²SCAN", "program": "our DFT code", "known_error": "In our tests on 74 crystals, 83 quadrupole couplings of various elements lay typically 10% from the measured ones, and within 25% four times in five, though small ones can be far off."}, "notes": ["The gradients are for atoms at rest. Vzz is the tensor's principal value of largest size. A coupling is the size of eQVzz/h, for the isotope's tabulated quadrupole moment Q (Stone, IAEA, INDC(NDS)-0833, 2021). A site's number counts its element's sites in the structure's order."], "caution": "Some of these results are doubtful; see the notes after them.", "values": {"sites": {"Ni1": {"Vzz_1e21_V_per_m2": 2.05, "asymmetry": 0.09, "Vzz_axis": "along b", "isotope": "61Ni", "quadrupole_coupling_size_MHz": 8.03, "highest_NQR_line_MHz": 4.02}, "Ni2": {"Vzz_1e21_V_per_m2": 2.45, "asymmetry": 0.6, "Vzz_axis": "at 14° to its shortest bond (to P)", "isotope": "61Ni", "quadrupole_coupling_size_MHz": 9.61, "highest_NQR_line_MHz": 5.09}, "P1": {"Vzz_1e21_V_per_m2": -2.85, "asymmetry": 0.45}, "P2": {"Vzz_1e21_V_per_m2": 6.34, "asymmetry": 0.71}}}, "structure": {"cell": {"a": 10.098, "b": 5.89, "c": 4.941}, "sites": [["Ni", "4a", 0, 0.0527, 0], ["Ni", "8b", 0.1463, 0.4437, 0.0303], ["P", "4a", 0, 0.3115, 0.3423], ["P", "8b", 0.1602, 0.1876, 0.6934]], "relaxed_in": "r²SCAN", "starting_structure": "a calculated one from the Materials Project"}, "ground_state": {"method": "r²SCAN", "program": "our DFT code", "energy_above_hull_meV_per_atom": 45, "magnetic_order": "none"}, "notes_on_the_results": {"notes": ["By Löwdin's projections, Ni1's d orbitals hold 8.83 electrons, and dxy + dx²−y² − (dxz + dyz)/2 − dz² is +0.06, with z along the axis of Vzz; Ni2's d orbitals hold 8.85 electrons, and dxy + dx²−y² − (dxz + dyz)/2 − dz² is +0.11, with z along the axis of Vzz. These counts move charge from anions to cations, so they compare only between sites with like neighbours, and to about 0.03 electron. A positive imbalance makes Vzz more positive, but uneven p orbitals, which aren't counted, often outweigh it.", "The gradient at Ni1 and Ni2 is less sure than the known error says. In our repeats of gradients over 0.3 × 10²¹ V/m² that passed our other checks, our DFT code's and VASP's sizes differed by over a quarter at 17 of 48 sites of Ni and 12 of 44 of Ir, against 4% of all others.", "At P1 and P2, a coarser mesh of k-points may change the gradient by up to a quarter, or by 0.04 × 10²¹ V/m² where it is small.", "The remaining notes are on the crystal's structure and ground state.", "Another structure of this formula, a measured one (COD 1537574) in space group Pbca, lies 28 meV per atom below the crystal."]}, "run_times": {"this_property": ["Our DFT code, r²SCAN single point with electric field gradients (12 atoms, 1,280 k-points): 29 s on 16 vCPUs (AMD EPYC).", "Our DFT code, r²SCAN single point with electric field gradients (12 atoms, 600 k-points): 46 s on 4 vCPUs (AMD EPYC).", "Our DFT code, r²SCAN single point (12 atoms, 600 k-points): 60 s on 4 vCPUs (AMD EPYC).", "Together these used 15 vCPU-minutes."]}}